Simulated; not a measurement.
{"formula": "ZrO2", "space_group": "Pca2_1", "property": "point defect", "of": {"defect": "interstitial W"}, "method": {"name": "HSE06 supercell at one k-point, with the atoms relaxed from where r²SCAN left them after a search in PBEsol, and corrected for its size", "program": "VASP 6.6.1, with our DFT code for the band gap and the permittivities, and pydefect 0.10.1 for the correction", "known_error": "Twelve levels of V to Ni in five semiconductors, none an oxide or halide, lay 0.2 eV too near the valence band on average and up to 0.75; those tests had no relaxation in the hybrid and no 4d or 5d guest. This method failed a later check on impurities of many sorts, though it would have passed without the cases in Ge. It missed 11 of 52 measured levels, and we allowed at most a fifth. With each missed one put at a band edge, it was off by 17% of the gap on average, and a guess of mid-gap by 24%. That leaves out 54 more, which it hadn't settled or hadn't been run for. Of the 33 in hosts other than Ge it missed 2, and was off by 9%, against that guess's 24%."}, "notes": ["Charges from +6 to 0 were calculated, in a supercell of 96 atoms whose images lie 10.6 Å apart. There, at one mean-value k-point, away from Γ, VASP relaxed 40 defect structures with PBEsol, and then, with r²SCAN, the best at each charge that the defect held. A relaxation stops, often at its first step in the second functional, once it is predicted to gain under 4 meV more in the first or 8 meV in the second, and that gain is counted. One that runs out of steps may have up to 50 meV left. The size correction (after Kumagai and Oba) uses a static permittivity of 22 to 28 by axis.", "Each charge's spin was chosen at a k-point that splits degenerate levels, and in PBEsol unless another came close there, so a higher one may be the true one. Only its likeliest places were calculated, so a lower one may have been missed. Only the nearest neighbours are listed, so longer bonds may be left out.", "Spin–orbit coupling is left out, though it is strong in the 5d shell of W, so any level or spin that involves that shell is less sure.", "The remaining notes are on the crystal's structure and ground state.", "The gap in r²SCAN is typically 20 to 30% too narrow, by our tests."], "caution": "Some of these results are doubtful; see the notes after them.", "structure": {"cell": {"a": 5.287, "b": 5.073, "c": 5.098}, "sites": [["Zr", "4a", 0.0306, 0.2336, 0], ["O", "4a", 0.1342, 0.4323, 0.3582], ["O", "4a", 0.2294, 0.9637, 0.7512]], "relaxed_in": "r²SCAN", "starting_structure": "a calculated one from the Materials Project"}, "values": {"stable_charges": null, "transition_levels": null}, "ground_state": {"method": "r²SCAN", "program": "our DFT code", "energy_above_hull_meV_per_atom": 17, "magnetic_order": "none"}, "notes_on_the_results": {"notes": ["The defect's levels aren't settled, since at a charge of +6 the whole cell rearranged. Started from the same rearrangement, the perfect supercell gains nothing that matters in PBEsol, so the rearrangement is the defect's own, and reaches too far for this cell. The study goes on without counting those runs of the defect, so none of the numbers below is settled.", "VASP then relaxed the perfect cell and eight of the defect's structures in HSE06, on the same lattice. The perfect cell's atoms moved by up to 0.02 Å, which gained 0.04 eV, and the defect's structures were given the same moves beforehand. The valence-band top is the perfect cell's highest level, moved by r²SCAN's step from its k-point to the true top. The gap of 5.51 eV is HSE06's by our DFT code on r²SCAN's structure, plus the 0.01 eV by which relaxing widened it at the cell's k-point.", "As the Fermi level rises through the gap, the defect's charge goes from +6 to +5, then +4, then +2, then +1, then 0. (+6/+5) lies 1.11 eV above the valence-band top and 4.39 eV below the conduction-band bottom. (+5/+4) lies 2.55 eV above the valence-band top and 2.95 eV below the conduction-band bottom. (+4/+2) lies 2.98 eV above the valence-band top and 2.52 eV below the conduction-band bottom. It takes more than one electron at once (negative U), and there the charge +3 lies 0.14 eV higher. (+2/+1) lies 3.71 eV above the valence-band top and 1.80 eV below the conduction-band bottom. (+1/0) lies 4.16 eV above the valence-band top and 1.35 eV below the conduction-band bottom.", "Counting from the valence-band top, the study from r²SCAN's energies, in HSE06's gap of 5.50 eV on r²SCAN's structure, has (+6/+5) at 1.22 eV; (+5/+4) at 2.66 eV; (+4/+2) at 2.89 eV; (+2/+1) at 3.70 eV; (+1/0) at 4.10 eV.", "At a charge of +4, with two unpaired electrons and 75% of the atoms' spin on one W, it has 6 O at 1.92 to 2.04 Å, and 3 O atoms have moved 0.6 to 0.7 Å off their sites. At a charge of +5, with one unpaired electron and 69% of the atoms' spin on one W, it has 6 O at 1.86 to 1.99 Å, and 3 O atoms have moved 0.7 to 0.9 Å off their sites. At a charge of +2, it has 7 O at 2.04 to 2.32 Å. At a charge of +6, it has 7 O at 1.86 to 2.06 Å, and one O atom has moved 1.0 Å towards it. At a charge of +1, with one unpaired electron and 76% of the atoms' spin on one W, it has 6 O at 2.08 to 2.22 Å.", "The defect's own relaxation in HSE06 gained 0.05 eV at +6, 0.05 eV at +5, 0.04 eV at +4, 0.03 eV at +3, 0.02 eV at +2, 0.04 eV at +1 and 0.05 eV at 0.", "At a charge of +2 the defect can capture a hole from the valence-band top, which frees 2.84 eV. Its luminescence isn't settled, since its levels aren't, so these numbers are only for information. The atoms then move, by 8.9 amu^½ Å in mass-weighted distance, and give 1.12 eV to phonons, so the emission peaks at 1.72 eV. Of that relaxation, 0.43 eV is the correction for the cell's size, mostly for the ions' polarisation beyond it. The motion and its forces are only those within the cell. By the forces that set off that motion, the phonons' mean energy is 55 meV, and so the Huang–Rhys factor is 21. That makes the band 0.58 eV wide at half its height in the cold, and 0.66 eV at 300 K. The two states' parabolas cross 0.66 eV up, which is the classical barrier to capture without light. Any error in HSE06's gap passes into these energies. This capture is at the level (+3/+2), 2.84 eV above the valence-band top and 2.67 eV below the conduction-band bottom. That isn't among the levels above, since the state at a charge of +3 misses being stable by 0.14 eV where it comes nearest. In that state, with one unpaired electron and 72% of the atoms' spin on one W, it has 6 O at 1.92 to 2.15 Å.", "At a charge of +6 at least one starting structure didn't settle, or rearranged the whole cell, and is left out. Where W has a partly filled d or f shell, its levels are less sure, since its starting structures and spins come from semilocal functionals, and a hybrid too can misplace such a shell. No run was made at a negative charge, since the search stops where PBEsol shows no level of the defect's own for more electrons, so such a state isn't ruled out. At a charge of +6 the correction for the cell's size is 3.2 eV. It takes the charge as a point, and hasn't been tested here at so high a charge, so what rests on that state is less sure than usual.", "These further numbers aren't settled. Another state at a charge of +6 isn't counted, since the whole cell rearranged before the hybrid's own relaxation. If it is counted, then by HSE06's own states, at +6, +5, +4, +3, +2, +1 and 0, (+6/+2) lies 2.46 eV below the conduction-band bottom.", "No functional gave this defect settled charges or levels, so there are none to compare. The defect wasn't calculated in DD-RSH-CAM.", "Across a series of dopants between the atoms in this crystal, r²SCAN and HSE06 agree on the trend of the levels that both give as values. Among 10 dopants, 40 pairs of those levels have the same charges and lie at least 5% of the gap apart in some functional, and both put 40 of these pairs in the same order. That leaves out any level that one of them doesn't settle, on which they may agree less. On whether a dopant can turn positive, negative, both or neither anywhere in the gap, they agree for 10 of the 10 whose stable charges both give. DD-RSH-CAM has too few of those levels to be compared.", "The remaining notes are on the crystal's structure and ground state.", "The crystal lies 17 meV per atom above another structure of this formula, a measured one (COD 2300296) in space group P2_1/c."]}, "run_times": {"this_property": ["Our DFT code, r²SCAN single point (12 atoms, 72 k-points): 4 s on 4 vCPUs (AMD EPYC).", "Our DFT code, HSE06 single point with band energies (12 atoms, 36 k-points, bands at 8 k-points): 55 s on 16 vCPUs (Intel Xeon).", "Our DFT code, r²SCAN single point with band energies (12 atoms, 128 k-points, bands at 4 k-points): 6 s on 4 vCPUs (AMD EPYC).", "Our DFT code, r²SCAN DFPT Γ-point phonons, permittivity and Born charges with their ground state (12 atoms, 72 k-points, further k-points of its own for the field's response): 13 s on 16 vCPUs (AMD EPYC).", "pydefect, finite-size charge corrections, 51 runs: 1 to 3 s each on 4 vCPUs, summing to 2.0 min.", "Its runs, timed or not, include those on the perfect crystal, and the semilocal search for the defect's structures."]}}